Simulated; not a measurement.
{"formula": "CsTa3O6(SeO3)2", "space_group": "P-3m1", "property": "point defect", "of": {"defect": "N on O's site", "site": ["O", "6i", 0.4925, 0.5075, 0.8233]}, "method": {"name": "r²SCAN supercell at one k-point, searched from several starting structures in PBEsol, relaxed in VASP, given its energies by single points in our DFT code, corrected for its size, and set against HSE06's band edges", "program": "VASP 6.6.1 for the supercells' structures, with our DFT code for their energies, our DFT code for the band edges and the permittivity, and pydefect 0.10.1 for the correction", "known_error": "Twenty-four acceptors' levels were 0.26 eV from measured ones on average, and mostly too deep; formation energies were 0.5 eV off for Schottky and Frenkel pairs, nearly all in halides, and a like calculation of neutral oxygen vacancies was 0.8 eV off. All those tests but the oxygen vacancies' had VASP's energies for the supercells, and not our DFT code's. The cells weren't relaxed again in our DFT code, which would usually change the energies only slightly. A capture's relaxation and emission peak are more sensitive to that."}, "notes": ["No charge more positive than +3 was calculated, though it may reach one, so a level may be missing, and the formation energy too high. Only the nearest neighbours are listed, so longer bonds may be left out. In such a compound of Ta, HSE06's gap may be too wide as well as too narrow, and the levels' depths err with it. The edges' error also passes into the formation energies of charged states, and of those with a shallow or localised carrier.", "The remaining notes are on the crystal's structure and ground state.", "In a wide-gap oxide of Ti, V, Nb, Ta, Mo or W, the gap in r²SCAN is typically 0 to 15% below the measured edge of absorption, by our tests."], "structure": {"cell": {"a": 5.549, "c": 10.662}, "sites": [["Cs", "1a", 0, 0, 0], ["Ta", "1b", 0, 0, 0.5], ["Ta", "2d", "1/3", "2/3", 0.3016], ["Se", "2d", "1/3", "2/3", 0.7501], ["O", "6i", 0.1658, 0.8342, 0.3918], ["O", "6i", 0.4925, 0.5075, 0.8233]], "relaxed_in": "r²SCAN", "starting_structure": "a measured one from the Crystallography Open Database"}, "values": {"host_band_gap_eV": 4.14, "stable_charges": [3, -1], "further_charges_may_be_stable": true, "transition_levels": [{"charges": "+3/-1", "above_valence_band_eV": 1.9, "below_conduction_band_eV": 2.24}], "formation_energy_with_fermi_level_at_valence_band_top_eV": {"+3": null, "+2": null, "+1": null, "0": 4.43, "-1": 6.01}, "formation_energy_with_fermi_level_in_mid_gap_eV": 3.94, "growth_for_these_energies": {"favours_the_defect": "most", "chemical_potentials_from_elements_at_0_K_eV": {"N": -1.03, "O": -1.36}, "in_equilibrium_with": ["N₂ gas at 1000 K and 1 bar", "elemental Se", "solid Cs₃Ta₅O₁₄ from the Materials Project", "solid CsTa₅O₁₃ (structure by analogy)"]}, "capture_of_a_carrier": {"charge_before": 0, "captures": "electron", "zero_phonon_line_eV": 2.56, "relaxation_energy_eV": 1.27, "mean_phonon_energy_meV": 58, "huang_rhys_factor": 21.8, "classical_barrier_to_nonradiative_capture_eV": 0.33, "emission_peak_if_radiative_eV": 1.29, "emission_width_at_300_K_eV": 0.71}}, "ground_state": {"method": "r²SCAN", "program": "our DFT code", "energy_above_hull_meV_per_atom": 0, "magnetic_order": "none"}, "notes_on_the_results": {"notes": ["Charges from +3 to −1 were calculated, in a supercell of 54 atoms whose images lie 9.6 Å apart. There, at one mean-value k-point, away from Γ, VASP relaxed 19 defect structures with PBEsol, and then, with r²SCAN, the best at each charge that the defect held. A relaxation stops, often at its first step in the second functional, once it is predicted to gain under 4 meV more in the first or 8 meV in the second, and that gain is counted. One that runs out of steps may have up to 50 meV left. The size correction (after Kumagai and Oba) uses a static permittivity of 8 to 61 by axis. Of two sites it is on the one that is lowest at a charge of −1, by 0.65 eV in PBEsol. Its other charges were started only there, and on another site its levels may differ.", "Aligned by the mean electrostatic potential, HSE06's valence-band top lies 0.71 eV below r²SCAN's, and its conduction-band bottom 0.29 eV above r²SCAN's, whose gap is 3.14 eV with the supercell's settings. These values leave out spin–orbit coupling, which narrows the ground state's gap by 0.08 eV. Unless it is said below, a deep level stays put while those edges move, so its depth changes by that edge's shift.", "The formation energies and levels are from single points in our DFT code with r²SCAN, at the same k-point, on the structures that VASP relaxed: the perfect cell's and the defect's at charges of +3, +2, +1, 0 and −1. The elements' energies are our DFT code's too, as the chemical potentials are. The structures, the spins, the orbitals that decide which states count and the relaxation that follows a capture are VASP's. So are r²SCAN's own gap and band edges above.", "The level (+3/−1) takes more than one electron at once, but a charge between may be stable, so a negative U isn't shown.", "At a charge of −1, it has 1 Se at 1.70 Å and 1 Ta at 2.00 Å, where O had 1 Se at 1.72 Å and 1 Ta at 2.14 Å. At a charge of +3, it has 1 O at 1.18 Å, where O had 1 Se at 1.72 Å and 1 Ta at 2.14 Å (of which 1 Ta is now 2.37 Å away and 1 Se is now 2.15 Å away), and lies 0.6 Å off the site, and one O atom has moved 1.4 Å towards the defect's site.", "At a charge of 0 the defect can capture an electron from the conduction-band bottom, which frees 2.56 eV. The atoms then move, by 3.9 amu^½ Å in mass-weighted distance, and give 1.27 eV to phonons, so the emission peaks at 1.29 eV. Of that relaxation, 0.55 eV is the correction for the cell's size, mostly for the ions' polarisation beyond it. The motion and its forces are only those within the cell. By the forces that set off that motion, the phonons' mean energy is 58 meV, and so the Huang–Rhys factor is 22. That makes the band 0.64 eV wide at half its height in the cold, and 0.71 eV at 300 K. The two states' parabolas cross 0.33 eV up, which is the classical barrier to capture without light. Any error in HSE06's gap passes into these energies. This capture is at the level (0/−1), 1.59 eV above the valence-band top and 2.56 eV below the conduction-band bottom. That isn't among the levels above, since the state at a charge of 0 misses being stable by 0.32 eV where it comes nearest. In that state, with one unpaired electron and 56% of the atoms' spin on one N, it has 1 Se at 1.69 Å and 1 Ta at 2.14 Å, where O had 1 Se at 1.72 Å and 1 Ta at 2.14 Å. Stiff modes rule the phonons' mean energy, so the Huang–Rhys factor is a lower bound. In our tests in GaN, this method's emission peaks were 0.15 to 0.9 eV too low.", "Where this defect's charge is +3 or +2, an atom has left its site, or a carrier lies some way off, so the defect has no clear centre. The size correction's point charge is then put at whichever of several places, among the defect's parts, makes the correction largest. One point charge describes so extended a defect only roughly, so those energies and their levels are less sure.", "N₂ and O₂ are taken as no richer than at 1000 K and 1 bar, and all else is at 0 K. With the Fermi level near enough to the valence-band top its energy may be below zero, and if so it would form until it had pushed the Fermi level back.", "At one or more charges, the potentials at the distant atoms, on which the correction for the supercell's size is aligned, disagree among themselves. So that correction is unusually uncertain there, and the values that it's likeliest to spoil aren't given.", "With two or more holes, this defect may have a lower structure than the search found, since the atoms around it can then bond or move in more ways than were tried. So the values that this is likeliest to change aren't given, and the others are for the structures that were found."]}, "run_times": {"this_property": ["Our DFT code, r²SCAN single point (18 atoms, 48 k-points): 10 s on 4 vCPUs (Intel Xeon).", "Our DFT code, HSE06 single point with band energies (18 atoms, 36 k-points, bands at 1 k-point): 47 s on 16 vCPUs (AMD EPYC).", "Our DFT code, r²SCAN single point with band energies (18 atoms, 81 k-points, bands at 4 k-points): 12 s on 4 vCPUs (Intel Xeon).", "Our DFT code, r²SCAN DFPT Γ-point phonons, permittivity and Born charges with their ground state (18 atoms, 48 k-points, further k-points of its own for the field's response): 40 s on 16 vCPUs (AMD EPYC).", "pydefect, finite-size charge corrections, 23 runs: 2 to 3 s each on 4 vCPUs (AMD EPYC), summing to 61 s.", "Our DFT code, r²SCAN single point, 6 runs (54 atoms, 1 k-point): from 10 s to 28 s (spin-polarised, charged cell) on 4 vCPUs (Intel Xeon), summing to 1.9 min.", "Its runs, timed or not, include those on the perfect crystal, and any on an element, but not those behind its hull of competing phases."]}}